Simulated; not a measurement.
{"formula": "NdPtGe2", "space_group": "Immm", "property": "relaxed structure and formation energy", "method": {"name": "r²SCAN", "program": "our DFT code", "known_error": "On compounds of trivalent lanthanides with 4f in the core in our tests, it missed measured volumes by 1.5% and five formation enthalpies by 0.1 eV per atom on average. Its competing phases and elements may have used any of our builds. Put on one zero, their energies agreed within 0.13 meV per atom in nine of ten, but about one magnetic run in fifty ended in another state."}, "notes": ["A learned potential took the relaxation's first steps, and DFT finished it. No distortion of lower symmetry was looked for, except any that an order of spins or orbitals brings, so the crystal may be unstable against one.", "The values with spin–orbit coupling rest on a further run, with no atom moved. All the others leave it out. In our tests on six compounds, our DFT code and VASP differed by 0.01 eV per atom on average in the coupling's effect on the formation energy. The coupling's change in the states at the Fermi level is from a coarse mesh of k-points, which in our tests left it up to 0.06 per eV per atom off.", "The hull is built from a list of measured and predicted phases of these elements, in the same method. Most of those were relaxed by a learned potential and then loosely by DFT, which in a few left the potential's cell as it was.", "The states at the Fermi level are averaged over about 0.1 eV.", "A label such as Nd1 counts that element's sites, in the structure's order.", "The formation energy is relative to double hcp Nd, fcc Pt and diamond Ge.", "Nd is calculated as trivalent, with its 4f electrons held in the core, so their moment and levels are left out. Its PAW file is pslibrary's, regenerated with an added f projector that was set by agreement with VASP.", "Holding 4f in the core leaves false steps in formation energy from one lanthanide to the next. The energy above the hull mostly cancels these steps. A frozen 4f shell overstates the lanthanides' contraction.", "Its values with spin–orbit coupling are our DFT code's without it, plus the changes that VASP finds in r²SCAN, since our DFT code can't add it with our PAW files that hold 4f electrons in the core."], "caution": "Some of these results are doubtful; see the notes after them.", "structure": {"cell": {"a": 4.432, "b": 8.806, "c": 16.556}, "sites": [["Nd", "4g", 0, 0.2422, 0], ["Nd", "4i", 0, 0, 0.2025], ["Pt", "8l", 0, 0.2461, 0.3505], ["Ge", "4i", 0, 0, 0.4264], ["Ge", "4j", 0.5, 0, 0.0742], ["Ge", "8l", 0, 0.3493, 0.1989]], "relaxed_in": "r²SCAN", "before_relaxation": {"source": "a calculated one from the Materials Project", "space_group": "Immm", "cell": {"a": 4.445, "b": 8.881, "c": 16.628}, "sites": [["Nd", "4g", 0, 0.2383, 0], ["Nd", "4i", 0, 0, 0.2043], ["Pt", "8l", 0, 0.2479, 0.351], ["Ge", "4i", 0, 0, 0.4251], ["Ge", "4j", 0.5, 0, 0.0748], ["Ge", "8l", 0, 0.3481, 0.1983]]}}, "values": {"formation_energy_eV_per_atom": -0.967, "energy_above_hull_meV_per_atom": 0, "band_gap_eV": 0.0, "states_at_fermi_level_per_eV_per_atom": 0.29, "unenhanced_sommerfeld_coefficient_mJ_per_K2_per_mol_of_atoms": 0.69, "density_g_per_cm3": 9.96, "volume_Å3_per_atom": 20.19, "magnetic_order_without_4f_moments": "none", "formation_energy_with_spin_orbit_eV_per_atom": -0.95, "band_gap_with_spin_orbit_eV": 0.0, "states_at_fermi_level_with_spin_orbit_per_eV_per_atom": 0.29, "dimensions_of_bonding": 3, "is_polar": false, "nearest_neighbours_Å": {"Ge–Ge": 2.44, "Pt–Ge": 2.5, "Nd–Ge": 3.06}, "neighbours": {"Nd1": "10 Ge (4 at 3.31, 4 at 3.40 and 2 at 3.42 Å) and 4 Pt at 3.32 Å", "Nd2": "8 Ge (4 at 3.06, 2 at 3.07 and 2 at 3.08 Å) and 6 Pt at 3.27 Å", "Pt": "5 Ge at 2.50 to 2.67 Å and 5 Nd (3 at 3.27 and 2 at 3.32 Å)", "Ge1": "1 Ge at 2.44 Å, 2 Pt at 2.50 Å and 4 Nd at 3.40 Å [4 more Ge at 3.31 Å]", "Ge2": "1 Ge at 2.46 Å, 2 Pt at 2.56 Å and 6 Nd (2 at 3.07 and 4 at 3.31 Å)", "Ge3": "3 Pt (2 at 2.51 and 1 at 2.67 Å), 1 Ge at 2.65 Å and 4 Nd (2 at 3.06, 1 at 3.08 and 1 at 3.42 Å) [4 more Ge at 3.29 to 3.31 Å]"}, "shortest_distances_of_other_pairs_Å": {"Nd–Nd": 3.97, "Pt–Pt": 4.0}, "lowest_mixture_of_other_formulas": [{"formula": "Nd3Pt4Ge6", "space_group": "Pnma", "share_of_atoms": 0.65, "formation_energy_eV_per_atom": -0.99, "structure_is_from": "the Materials Project"}, {"formula": "Nd2PtGe3", "space_group": "Fmmm", "share_of_atoms": 0.2, "formation_energy_eV_per_atom": -1.014, "structure_is_from": "Alexandria"}, {"formula": "Nd2PtGe6", "space_group": "Cmce", "share_of_atoms": 0.15, "formation_energy_eV_per_atom": -0.684, "structure_is_by_analogy": true}], "energy_above_that_mixture_meV_per_atom": -18}, "notes_on_the_results": {"notes": ["Learned potentials relaxed some other structures of this formula and put them higher, and DFT didn't calculate them, so one may still be lower. The nearest is in space group Cmcm, and is estimated to lie about 5 meV per atom higher.", "The relaxed crystal is itself among the listed phases, one from the Materials Project, and the Materials Project or the COD lists a sample in its space group.", "No lower state came from starting with parallel spins.", "Its electrons could fill whole bands, but these overlap the next by at least 1.51 eV."]}, "run_times": {"relaxation_and_ground_state": ["The learned potential PET-OMat, first guess at the structure, which DFT may not use (16 atoms): 12 s on 4 vCPUs (AMD EPYC).", "Our DFT code, r²SCAN single point, 2 runs (16 atoms): 11 s (120 k-points, light settings) and 20 s (45 k-points, spin-polarised) on 4 vCPUs (AMD EPYC).", "Our DFT code, r²SCAN single point, 3 runs (16 atoms): from 14 s (120 k-points, spin-polarised, light settings) to 15 s (288 k-points) on 16 vCPUs (AMD EPYC), summing to 44 s.", "Our DFT code, r²SCAN relaxation (16 atoms, 135 k-points, 5 steps): 15 s on 16 vCPUs (AMD EPYC).", "Our DFT code, r²SCAN single point with band energies (16 atoms, 135 k-points, bands at 123 k-points): 19 s on 16 vCPUs (AMD EPYC)."]}}